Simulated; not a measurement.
{"formula": "LaAu2Ge2", "space_group": "P4/nmm", "property": "plasma frequency and Fermi velocity", "method": {"name": "r²SCAN", "program": "The DFT code and BoltzTraP2 26.3.1", "known_error": "In our tests on 28 metals, its plasma frequencies missed the measured ones by 13% in the median and were mostly too high, most of all in the magnets Fe and FeSn, at 1.7 and 2.6 times the measured."}, "notes": ["BoltzTraP2 interpolated the bands from 1560 irreducible k-points. The sums over the Fermi surface are at 300 K, without spin–orbit coupling. The plasma frequency is Drude's, unscreened. All electrons are taken to have one mean free path λ, which isn't calculated. Correlations that make electrons heavier are left out."], "structure": {"origin_choice": 2, "cell": {"a": 4.513, "c": 10.352}, "sites": [["La", "2c", 0.25, 0.25, 0.2497], ["Au", "2a", 0.75, 0.25, 0], ["Au", "2c", 0.25, 0.25, 0.6256], ["Ge", "2b", 0.75, 0.25, 0.5], ["Ge", "2c", 0.25, 0.25, 0.8679]], "relaxed_in": "r²SCAN", "starting_structure": "a calculated one from the Open Quantum Materials Database"}, "values": {"plasma_frequency_eV": 4.29, "rms_fermi_velocity_1e5_m_per_s": 6.99, "resistivity_times_mean_free_path_1e-16_ohm_m2": 20.4, "lowest_plasma_frequency_eV": 3.31, "highest_plasma_frequency_eV": 4.7, "resistivity_times_mean_free_path_along_best_axis_1e-16_ohm_m2": 17.0, "resistivity_times_mean_free_path_along_worst_axis_1e-16_ohm_m2": 34.0}, "ground_state": {"method": "r²SCAN", "program": "dft", "energy_above_hull_meV_per_atom": 0, "magnetic_order": "none"}, "notes_on_the_results": {"notes": ["The plasma frequency is 4.70 eV in the ab plane and 3.31 along c, with a root mean square of 4.29. On their own k-mesh, these sums have 0.30 states per eV and atom at the Fermi level.", "The resistivity times λ is 17.0 × 10⁻¹⁶ Ω m² in the ab plane and 34.0 along c, with a harmonic mean of 20.4."]}, "run_times": {"this_property": ["r²SCAN single point with band energies (10 atoms, 216 k-points, bands at 50 k-points): 21 s on 4 vCPUs (AMD EPYC).", "r²SCAN single point with band energies, 9 runs (10 atoms, 216 k-points): from 10 s (bands at 105 k-points) to 30 s (bands at 320 k-points) on 16 vCPUs (AMD EPYC), summing to 3.4 min.", "BoltzTraP2, band interpolation and Boltzmann transport, 5 runs (10 atoms, 4 bands): from 7 s (50 irreducible k-points) to 26 s (1,560 irreducible k-points) on 4 vCPUs (AMD EPYC), summing to 57 s.", "Together these used 60 vCPU-minutes."]}}